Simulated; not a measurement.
{"formula": "La5Sn", "space_group": "C2/m", "property": "electric field gradients and quadrupole couplings", "method": {"name": "r²SCAN", "program": "dft", "known_error": "In our tests on 74 crystals, 83 quadrupole couplings of various elements lay typically 10% from the measured ones, and within 25% four times in five, though small ones can be far off."}, "notes": ["The gradients are for atoms at rest. Vzz is the tensor's principal value of largest size. A coupling is the size of eQVzz/h, for the isotope's tabulated quadrupole moment Q (Stone, IAEA, INDC(NDS)-0833, 2021). A site's number counts its element's sites in the structure's order.", "Spin–orbit coupling is left out, which can move the gradients at and beside Sn. In our tests it moved some heavy elements' by next to nothing, and Bi's in Bi₂Se₃ by over half."], "caution": "Some of these results are doubtful; see the notes after them.", "values": {"sites": {"La1": {"Vzz_1e21_V_per_m2": -11.7, "asymmetry": 0.63, "Vzz_axis": "at 86° to its shortest bond (to La)", "isotope": "139La", "quadrupole_coupling_size_MHz": 58.3, "highest_NQR_line_MHz": 12.0}, "La2": {"Vzz_1e21_V_per_m2": -9.58, "asymmetry": 0.23, "Vzz_axis": "at 82° to its shortest bond (to La)", "isotope": "139La", "quadrupole_coupling_size_MHz": 47.7, "highest_NQR_line_MHz": 10.2}, "La3": {"Vzz_1e21_V_per_m2": -9.8, "asymmetry": 0.93, "Vzz_axis": "at 84° to its shortest bond (to La)", "isotope": "139La", "quadrupole_coupling_size_MHz": 48.8, "highest_NQR_line_MHz": 9.48}, "Sn": {"Vzz_1e21_V_per_m2": 3.48, "asymmetry": 0.63}}}, "structure": {"cell": {"a": 11.623, "b": 4.947, "c": 7.395, "beta": 107.89}, "sites": [["La", "2a", 0, 0, 0], ["La", "4i", 0.3137, 0, 0.6458], ["La", "4i", 0.3546, 0, 0.1729], ["Sn", "2c", 0, 0, 0.5]], "relaxed_in": "r²SCAN", "starting_structure": "a calculated one from the Alexandria database"}, "ground_state": {"method": "r²SCAN", "program": "dft", "energy_above_hull_meV_per_atom": 54, "magnetic_order": "none"}, "notes_on_the_results": {"notes": ["At Sn, a coarser mesh of k-points may change the gradient by up to a quarter, or by 0.04 × 10²¹ V/m² where it is small.", "Where the asymmetry is near 1, Vzz's sign and axis say little."]}, "run_times": {"this_property": ["r²SCAN single point with electric field gradients, 2 runs (6 atoms): 20 s (972 k-points) and 42 s (1,944 k-points) on 16 vCPUs (Intel Xeon)."]}}